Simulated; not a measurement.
{"formula": "NiMn2O4", "space_group": "P1", "property": "band gap", "method": {"name": "HSE06, without phonons or spin–orbit coupling", "program": "dft", "known_error": "In our tests on 44 magnetic insulators of 3d metals, HSE06 missed the measured gap, mostly an edge of absorption, by 0.7 eV on average, and was usually too wide."}, "notes": ["The least direct gap is taken within one spin.", "HSE06 can hold up moments and open a false gap in a compound that is really a metal, as many with one d electron or a mixed valence are.", "Coordinates of k are in the reciprocal axes of the conventional cell.", "The remaining notes are on the crystal's structure and ground state.", "r²SCAN+U can choose the wrong magnetic order, or give one to a crystal that really has none.", "With a U, an order of the d orbitals can distort a crystal far more than it really does."], "caution": "The crystal's structure or ground state is in some doubt; see the notes after the results.", "structure": {"cell": {"a": 5.929, "b": 5.96, "c": 10.228, "alpha": 73.63, "beta": 73.64, "gamma": 60.81}, "sites": [["Ni", "1a", 0, 0, 0], ["Ni", "1a", 0.0714, 0.0625, 0.3115], ["Ni", "1a", 0.5744, 0.5644, 0.8144], ["Ni", "1a", 0.8356, 0.8008, 0.5625], ["Mn", "1a", 0.0706, 0.5629, 0.8141], ["Mn", "1a", 0.0722, 0.5663, 0.311], ["Mn", "1a", 0.1527, 0.1259, 0.6245], ["Mn", "1a", 0.3104, 0.3251, 0.0634], ["Mn", "1a", 0.5102, 0.4829, 0.5021], ["Mn", "1a", 0.5764, 0.0609, 0.3129], ["Mn", "1a", 0.5784, 0.0599, 0.8129], ["Mn", "1a", 0.6344, 0.6432, 0.1252], ["O", "1a", 0.1761, 0.2306, 0.948], ["O", "1a", 0.1805, 0.6917, 0.4193], ["O", "1a", 0.1977, 0.6534, 0.9394], ["O", "1a", 0.2128, 0.2138, 0.4138], ["O", "1a", 0.4067, 0.4528, 0.1803], ["O", "1a", 0.4273, 0.4198, 0.7141], ["O", "1a", 0.4276, 0.9956, 0.1858], ["O", "1a", 0.4879, 0.925, 0.6984], ["O", "1a", 0.6475, 0.2025, 0.9431], ["O", "1a", 0.7119, 0.1482, 0.4274], ["O", "1a", 0.7185, 0.7047, 0.9176], ["O", "1a", 0.7402, 0.6682, 0.4266], ["O", "1a", 0.9335, 0.9163, 0.203], ["O", "1a", 0.9457, 0.4559, 0.7049], ["O", "1a", 0.9742, 0.8908, 0.6971], ["O", "1a", 0.9842, 0.4295, 0.1903]], "relaxed_in": "r²SCAN+U (U = 2.4 eV on Ni and 1.7 eV on Mn)", "starting_structure": "a calculated one from the Materials Project"}, "values": {"band_gap_eV": 1.49, "gap_type": "indirect", "valence_top_at": "Γ", "conduction_bottom_at": "zone-boundary point k = (0.5, 0, 0.5)", "least_direct_gap_eV": 1.78, "least_direct_gap_at": "zone-boundary point k = (0, 0.5, 0.5)", "sizes_of_the_largest_moments_within_atomic_spheres_μB": {"Mn": 4.0, "Ni": 1.68, "O": 0.11}}, "ground_state": {"method": "r²SCAN+U", "program": "dft", "energy_above_hull_meV_per_atom": 28, "band_gap_eV": 0.47, "magnetic_order": "ferrimagnetic"}, "notes_on_the_results": {"notes": ["Both edges belong to the majority spin.", "The remaining notes are on the crystal's structure and ground state.", "The crystal's relaxation began in space group Cm with 28 atoms in the primitive cell, and didn't keep that symmetry.", "The crystal lies 28 meV per atom above another structure of this formula, one built by analogy with a form of NiAl₂O₄, in space group P4_122."]}, "run_times": {"this_property": ["HSE06 single point with band energies (28 atoms, 24 k-points, bands at 7 k-points, spin-polarised): 2.0 min on 16 vCPUs (AMD EPYC)."]}}